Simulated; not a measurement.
{"formula": "PtSnO4", "space_group": "I4_1md", "property": "spin–orbit splittings at the band edges", "method": {"name": "r²SCAN with spin–orbit coupling", "program": "dft", "known_error": "In our tests on 11 semiconductors with no atom heavier than tellurium, r²SCAN's split-off energies were typically 5% under the measured ones (in Carrier and Wei, arXiv:cond-mat/0403409), while its gaps are usually too narrow, and its spin splittings have had only one test against measurement (Sakano et al., arXiv:1205.3005)."}, "notes": ["The bands, and so the gap, were made self-consistent with spin–orbit coupling, with no atom moved.", "Coordinates of k are in the reciprocal axes of the conventional cell.", "The remaining notes are on the crystal's structure and ground state.", "In our tests on compounds of Rh, Ir, Pd, Pt or Au with oxygen or a halogen, the gap in r²SCAN was typically 30 to 50% narrower than HSE06's, which may itself be too wide."], "structure": {"cell": {"a": 6.564, "c": 6.4}, "sites": [["Pt", "4a", 0, 0, 0], ["Sn", "4a", 0, 0, 0.4945], ["O", "8b", 0, 0.3073, 0.0001], ["O", "8b", 0, 0.309, 0.4929]], "relaxed_in": "r²SCAN", "starting_structure": "a calculated one, made by putting other elements into a structure from the Materials Project or the Crystallography Open Database and relaxing it with the learned potential PET-OMat"}, "values": {"r²SCAN_gap_without_the_coupling_eV": 1.26, "r²SCAN_gap_with_the_coupling_eV": 1.28, "valence_top_at": "near k = (0.58, 0, 0)", "conduction_bottom_at": "near k = (0.01, 0, 0.86)", "valence_spin_splitting_meV": 190, "conduction_spin_splitting_meV": 4}, "ground_state": {"method": "r²SCAN", "program": "dft", "energy_above_hull_meV_per_atom": 18, "magnetic_order": "none"}, "notes_on_the_results": {"notes": ["Without the coupling, neither edge is a threefold level that lies clear of the other bands, so no split-off energy is given.", "Spins at the valence edge: the band's two branches lie 187 meV apart. The edge is a valley away from the k-points at which time reversal makes them meet, so it has no linear coefficient. Of such points the band comes nearest to the edge at the zone-boundary point k = (0.5, 0.5, 0), 110 meV lower, near which its branches part by 2αk, with α of 0.59 eV Å along [1 1 0], 0.19 along [0 0 1], and next to nothing at right angles to both.", "Spins at the conduction edge: the band's two branches lie 4.1 meV apart. The edge lies 0.133 Å⁻¹ from the zone-boundary point k = (1, 0, 0), where time reversal makes them meet, and 98 meV lower than the band there. That is more than the splitting, so the edge has been moved by something else, and no linear coefficient describes it."]}, "run_times": {"this_property": ["r²SCAN+SOC single point with band energies (12 atoms, 4×4×4 k-mesh, with a search for the band edges over many further k-points): 18 s on 16 vCPUs (AMD EPYC)."]}}